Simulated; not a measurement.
{"formula": "Sr3Ag4Sb4", "space_group": "Immm", "property": "surface energy and work function", "of": {"face": "(0 1 1)", "termination": "SrAg, with Sb at 0.40 Å beneath it as cut"}, "method": {"name": "r²SCAN+rVV10 on a slab", "program": "dft", "known_error": "In our r²SCAN tests, work functions were 0.2 eV too low on average and up to 0.7 (37 faces of 16 crystals), and five elements' mean surface energies within 21% of measurement; compounds' are untested."}, "notes": ["The surface stress is rough: in our test on one face of a metal, it went from 0.8 to 1.9 N/m with the mesh and the thickness.", "The slab is bare and stoichiometric. A learned potential (PET-OMat) chose its cut and starting positions, from which r²SCAN+rVV10 relaxed it. A reconstruction may have been missed, and no other thickness was tried.", "The values leave out spin–orbit coupling."], "structure": {"cell": {"a": 4.844, "b": 7.464, "c": 15.777}, "sites": [["Sr", "2a", 0, 0, 0], ["Sr", "4j", 0.5, 0, 0.369], ["Ag", "8l", 0, 0.3086, 0.3303], ["Sb", "4h", 0, 0.1941, 0.5], ["Sb", "4i", 0, 0, 0.2171]], "relaxed_in": "r²SCAN+rVV10", "starting_structure": "a calculated one, made by putting other elements into a structure from the Materials Project or the Crystallography Open Database and relaxing it with the learned potential PET-OMat", "slab": {"atoms": 22, "thickness_A": 13.5, "surface_cell": {"a": 4.84, "b": 9.06, "gamma": 74.5}}}, "values": {"surface_energy_J_per_m2": 0.67, "work_function_eV": 3.77, "tensile_surface_stress_averaged_over_directions_N_per_m": 1.1, "outer_atoms_move_out_from_slab_middle_A": {"Ag": -0.54, "Sr": 0.03}}, "ground_state": {"method": "r²SCAN+rVV10", "program": "dft", "energy_above_hull_meV_per_atom": 7, "magnetic_order": "none"}, "notes_on_the_results": {"notes": ["The cut breaks 9.5 Sr–Ag (3.40 Å), 9.5 Sr–Sb (3.50 Å), 4.7 Ag–Sb (2.91 Å), 2.4 Sb–Sb (2.90 Å) and 2.4 Sr–Sr (4.13 Å) bonds per nm², for the two new faces together."]}, "run_times": {"this_property": ["The learned potential PET-OMat, first guess at the structure, which DFT may not use (11 atoms): 6 s on 4 vCPUs (AMD EPYC).", "The learned potential PET-OMat, screening and relaxations of candidate slabs, 3 runs (at most 112 atoms): from 63 s (1 face) to 5.4 min (13 faces) on 16 vCPUs (AMD EPYC), summing to 7.8 min.", "r²SCAN+rVV10 relaxation in a fixed cell, 5 runs (cell with vacuum): from 67 s (55 atoms, 15 k-points, 5 steps) to 2.7 min (44 atoms, 20 k-points, 4 steps) on 16 vCPUs (Intel Xeon), summing to 8.6 min.", "r²SCAN+rVV10 single point, 10 runs: from 30 s (11 atoms, 864 k-points) to 3.8 min (22 atoms, 432 k-points) on 16 vCPUs, summing to 17 min.", "Together these used 8.9 vCPU-hours.", "These runs were for 5 cuts of its faces together."]}}